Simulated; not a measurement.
{"formula": "CsBi4Te6", "space_group": "C2/m", "property": "the band gap in LAK, TASK, mTASK or HLE17, semilocal stand-ins for a hybrid", "method": {"name": "a meta-GGA made for gaps, starting from the crystal as relaxed in r²SCAN+rVV10", "program": "VASP 6.6.1", "settings": {"functional": "LAK"}, "run_in": "LAK", "in_general": "Each meta-GGA is self-consistent on the ground state's structure and magnetic order, without spin–orbit coupling. Against measured gaps, our mean signed errors for s–p semiconductors and for insulators over 4.5 eV were: TASK +0.1 and −0.5 eV, mTASK +0.4 and +0.5, LAK −0.2 and −2.4, HLE17 −0.3 and −1.7, and r²SCAN −0.6 and −2.5. All were low for oxides with empty d shells, and TASK averaged −0.7 in oxides and fluorides. VASP gives the levels, and our own scripts find the band edges. Any check in GPAW calls Libxc through a wrapper of our own for LAK and HLE17, and makes some of its PAW files afresh."}, "structure": {"cell": {"a": 52.026, "b": 4.397, "c": 14.53, "beta": 101.23}, "sites": [["Cs", "4i", 0.0542, 0, 0.0111], ["Cs", "4i", 0.3129, 0, 0.9845], ["Bi", "4i", 0.0149, 0, 0.2931], ["Bi", "4i", 0.0404, 0, 0.6387], ["Bi", "4i", 0.1359, 0, 0.2515], ["Bi", "4i", 0.1634, 0, 0.5912], ["Bi", "4i", 0.2646, 0, 0.2431], ["Bi", "4i", 0.2873, 0, 0.5894], ["Bi", "4i", 0.3848, 0, 0.223], ["Bi", "4i", 0.4105, 0, 0.5605], ["Te", "4i", 0.0808, 0, 0.2882], ["Te", "4i", 0.1055, 0, 0.6006], ["Te", "4i", 0.1244, 0, 0.9186], ["Te", "4i", 0.2027, 0, 0.2576], ["Te", "4i", 0.2251, 0, 0.575], ["Te", "4i", 0.2393, 0, 0.8976], ["Te", "4i", 0.3242, 0, 0.2592], ["Te", "4i", 0.346, 0, 0.5721], ["Te", "4i", 0.3775, 0, 0.8881], ["Te", "4i", 0.4418, 0, 0.2182], ["Te", "4i", 0.4665, 0, 0.5345], ["Te", "4i", 0.4922, 0, 0.8523]], "relaxed_in": "r²SCAN+rVV10", "starting_structure": "a measured one from the Crystallography Open Database"}, "values": {"band_gap_in_LAK_in_eV": 0.61, "excess_of_the_least_direct_gap_over_the_band_gap_in_LAK_in_eV": 0.02}, "notes_on_the_results": {"notes": ["Band gap in LAK, by VASP, on the structure that r²SCAN+rVV10 gave: 0.61 eV, indirect, from Γ to a point near k = (0.55, 0, −0.13). At their nearest, the two edges' k-points lie 0.08 Å⁻¹ apart. The least direct gap is 0.62 eV, at a point near k = (0.52, 0, −0.04). Here k is in the reciprocal axes of the conventional cell.", "Band gap in r²SCAN+rVV10 itself, by our DFT code in the ground state: 0.54 eV, indirect, from Γ to a point near k = (0.45, 0, −0.16)."]}, "run_times": {"this_calculation": ["VASP, LAK ground state and band-edge search (44 atoms, 40 k-points): 2.9 h on 60 vCPUs (AMD EPYC)."]}}